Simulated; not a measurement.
{"film": "amorphous Ga–Zn oxide (Ga:Zn = 1:5)", "defect": "an oxygen vacancy", "method": "Plane-wave PAW DFT in VASP 6.6.1, with the potentials In_d, Ga_d_GW, Zn, O and H, at 450 eV, in a periodic amorphous cell of about 72 metal atoms, made self-consistent at the one k-point (¼, ¼, ¼). Each run begins with a rough one in PBEsol, which in a charged cell gives a BRMIX warning, as it starts from neutral atoms. Every run is a single point at a structure that r²SCAN relaxed in our DFT code, in a cell that a learned potential had quenched. A defect's structure is a minimum from a search about one site. It needn't be the lowest there, nor its charge the stable one. The cell has one defect for about 100 O, and a uniform background cancels any charge. Its O are matched to the perfect film's by the least movement, which also names any vacant site, and a distance from the defect is from the nearest of that site and its H. r²SCAN and LAK are meta-GGAs, and HSE06 is a screened hybrid. A quadrupole coupling, as NMR sees it, is C_Q = eQV_zz/h, where V_zz is the largest principal value in size of the electric field gradient at the nucleus, with the atoms at rest and no spin. η is that tensor's asymmetry, from 0 to 1, and near 1 the sign of C_Q means little. Q is 2.85783 for ²H, −25.58 for ¹⁷O, 772 for ¹¹⁵In, 107 for ⁷¹Ga and 122 for ⁶⁷Zn, in mb (Pyykkö, Mol. Phys. 116, 1328, 2018), the last good to 8%. The cores are frozen, so their polarisation is left out. The atoms described are any H, any hydroxyl's O, the nearest metal to any H on metal and, where electrons are trapped, the nearby metal or pair of metals whose spheres gain most s electrons in r²SCAN. Beside an H, those must also match the metals that hold the electrons in our DFT code. If that leaves no O or no metal, the most changed one is added, which is that within 4 Å whose 1s level the defect moves most, up or down. In, Ga and Zn count as bonded to O within 2.65, 2.35 and 2.5 Å, and to H within 2.45, 2.2 and 2.25, and H to O within 1.3.", "film's_making": "The film is modelled by 7 cubic, periodic and stoichiometric cells of 150 atoms, with no surface and no hydrogen of their own. A learned potential cooled each from a melt, at 30 K/ps from 1,900 to 700 K, at no pressure. Most compositions were cooled more slowly, but those like this one then tend to crystallise. 1 more of this film's cells was dropped for beginning to crystallise. r²SCAN relaxed the cells to zero pressure, though a cube keeps a shear stress of about 1 GPa, and aged them: it put a vacancy (neutral, and +2) or a proton at each O, or a hydride beside each metal atom, relaxed, undid that and relaxed again, and kept any form that was over 0.04 eV lower with no O–O or metal–metal bond. A wider search can still find lower ones. A sputtered or ALD film isn't made so, and its structure may differ.", "known_errors": "Against PySCF's r²SCAN with all electrons in 11 small molecules, the gradients at In, Ga and Zn were on average 10 to 12% too small with the usual potentials, and 2 to 4% with semicore ones, which free the next s and p shells. With either they were about 4% too small at O, and 3% too large at H. In four cells of amorphous InGaZnO₄, semicore potentials raised In's by 10%, Ga's by 9% and Zn's by 4%. No value here is corrected for that. In five defects' cells with the usual potentials, a cutoff of 600 eV or four k-points moved an element's in r²SCAN by under 1% on average. No larger cell was tried, and no second code has repeated a film.", "lab_check": "Against seven measured couplings of Zn, Ga and O in crystalline oxides and hydroxides, r²SCAN's median miss was 20%, which misses our bar of 15%, LAK's 20% and HSE06's 18%. r²SCAN's were 20 to 26% too small at three Ga, 43% at the one Zn, and up to 17% too large at three O. With semicore potentials, which we tried afterwards, its median miss was 18%. We found none at In or H, or in a film.", "series": "Quadrupole couplings: oxygen vacancies in amorphous Ga–Zn oxide (Ga:Zn = 1:5)", "cell": {"name": "cell 5, site 117", "atoms_with_no_defect": "Ga12 Zn60 O78", "side_Å": 12.34, "film's_density_g/cm³": 5.27}, "charge": "+2", "metals_about_the_vacant_site_in_the_perfect_film": "Zn4", "atoms_within_4_Å_of_the_defect_or_described_below,_by_their_numbers_in_this_cell,_xyz_in_Å": "the vacant site: 0.00 0.00 0.00; Zn 31: -1.14 0.88 0.58; O 95: 0.45 1.63 -0.64; Zn 41: 0.91 -1.36 0.89; O 89: -0.25 -0.17 1.86; Zn 39: -1.04 -0.05 -1.98; O 134: 2.41 -0.66 -0.13; Zn 52: 1.86 0.58 -1.61; O 90: -2.24 1.26 -1.15; O 82: 0.58 -0.10 -2.98; Zn 19: 1.27 2.73 0.69; O 143: -1.98 -1.72 -1.89; O 88: -1.23 -2.93 0.61; Zn 58: -1.00 2.97 -1.16; O 117: 2.32 1.68 1.94; O 111: -2.56 1.79 1.62; O 144: 0.69 -3.05 -1.66; Ga 3: -1.09 -3.21 -1.22; Zn 53: 3.39 0.28 1.23; Zn 20: 0.96 1.24 3.38; O 98: 1.35 -2.95 1.86; Zn 63: -0.97 -0.98 3.57; O 109: -0.54 3.74 0.88", "about_this_form": ["The film doesn't go back once this defect is undone, so its changes include a lasting rearrangement."], "nuclei": [{"nucleus": "¹⁷O of atom 109", "is": "the most changed O within 4 Å", "neighbours_(and_how_many_O_each_metal_has)": "Ga at 1.83 Å (4 O), Zn at 2.04 Å (4 O), Zn at 2.08 Å (4 O), Zn at 2.23 Å (5 O)", "from_the_defect_Å": 3.88, "in_the_perfect_film": "Ga at 1.90 Å (4 O), Zn at 2.00 Å (4 O), Zn at 2.03 Å (4 O), Zn at 2.12 Å (4 O)", "moved_from_there_Å": 0.23, "in_the_perfect_film_in_r²SCAN": {"C_Q_MHz": 3.42, "η": 0.82}, "C_Q_MHz": {"r²SCAN": 2.8, "LAK": 2.6, "HSE06": 2.91}, "η": {"r²SCAN": 0.94, "LAK": 0.99, "HSE06": 0.93}}, {"nucleus": "⁶⁷Zn of atom 39", "is": "the most changed metal within 4 Å", "neighbours": "O at 1.90, 1.92, 1.96 and 2.38 Å; nearest metal Zn at 2.58 Å", "from_the_defect_Å": 2.24, "in_the_perfect_film": "O at 1.93, 1.94, 2.00 and 2.06 Å; nearest metal Zn at 2.74 Å", "moved_from_there_Å": 0.43, "in_the_perfect_film_in_r²SCAN": {"C_Q_MHz": 13.7, "η": 0.48}, "C_Q_MHz": {"r²SCAN": 43.5, "LAK": 44.3, "HSE06": 44.1}, "η": {"r²SCAN": 0.37, "LAK": 0.37, "HSE06": 0.4}}], "other_atoms_within_4_Å": {"columns": "the atom (and its neighbours), its distance from the defect in Å, C_Q in MHz in the perfect film in r²SCAN, the same here in r²SCAN, LAK and HSE06, and η here in r²SCAN", "rows": ["Zn 31 (4 O) 1.55 -40.4 36.8 37.6 37.4 0.44", "O 95 (Zn4) 1.81 2.95 2.62 2.54 2.71 0.55", "Zn 41 (3 O, was 4 O) 1.86 -21.5 44.8 45.8 45.3 0.11", "O 89 (Zn4) 1.88 2.49 3.24 3.05 3.34 0.68", "O 134 (Zn4) 2.50 1.91 2.07 2.06 2.11 0.16", "Zn 52 (4 O) 2.53 27.1 21.8 22.1 21.9 0.35", "O 90 (Zn4) 2.82 2.09 3.40 3.33 3.44 0.77", "O 82 (Zn4) 3.04 2.15 1.60 1.58 1.67 0.91", "Zn 19 (4 O) 3.09 23.9 38.9 39.5 39.4 0.38", "O 143 (GaZn3) 3.23 -2.37 -1.73 -1.62 -1.85 0.66", "O 88 (Ga2Zn) 3.24 4.09 3.26 3.01 3.45 0.91", "Zn 58 (5 O, was 4 O) 3.35 21.7 19.9 20.4 20.0 0.93", "O 117 (Zn4) 3.46 -2.56 -2.17 -2.05 -2.26 0.75", "O 111 (GaZn3) 3.52 -2.55 -2.40 -2.27 -2.52 0.08", "O 144 (GaZn2, was GaZn3) 3.54 1.78 3.98 3.64 4.19 0.20", "Ga 3 (4 O) 3.61 -13.4 13.4 13.3 13.9 0.86", "Zn 53 (3 O) 3.62 52.0 54.2 55.2 54.8 0.14", "Zn 20 (5 O, was 4 O) 3.72 26.0 -9.5 -9.7 -9.8 0.50", "O 98 (Zn4) 3.74 -1.84 -1.42 -1.38 1.47 0.98", "Zn 63 (5 O, was 4 O) 3.83 -29.2 -16.2 -16.7 -16.9 0.97"]}, "run_times": ["r²SCAN ground state, with core levels and field gradients, in VASP, 2 runs (149 to 150 atoms): 395 to 617 s each on 16 vCPUs (AMD EPYC).", "LAK ground state, with core levels and field gradients, in VASP (149 atoms): 666 s on 16 vCPUs (AMD EPYC).", "HSE06 ground state, with core levels and field gradients, in VASP (149 atoms): 2,782 s on 16 vCPUs (AMD EPYC)."]}